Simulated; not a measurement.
{"property": "core-level binding energies and their shifts (XPS)", "molecule": "Al(NMe2)3", "molecule_name": "tris(dimethylamido)aluminium", "structure_from": "One conformer of a single free molecule, which r²SCAN+rVV10 in our DFT code relaxed from the learned potential OrbMol's. Some such vapours are largely dimers, and some of these compounds may never have been made.", "series": ["Core levels of compounds of Al, as free molecules, changing the ligands", "Core levels of the compounds M(NMe2)3, as free molecules, changing the central atom M"], "definition": "A binding energy is the energy that takes one electron out of that atom's core shell, with the other electrons relaxed and the nuclei held, as in the main line of an X-ray photoelectron spectrum (XPS). It counts from the vacuum level. A shift is this line less the other, so that a positive one is a higher binding energy. Its initial-state part is the change in the depth of the shell's Kohn–Sham level without a hole, and its final-state part is the rest, which is negative where the hole is better screened. Satellites, multiplets and vibrations are left out.", "method": "Plane-wave PAW DFT in VASP 6.6.1, in r²SCAN, HSE06, RPBE and PBEsol, all on that one structure, with a cutoff of 450 eV, real-space projectors, Gaussian smearing of 0.05 eV and a cube 18 Å wide, with the Coulomb kernel cut off. The PAW files are Al_GW, C, N_GW and H. Each energy is the difference of two self-consistent total energies, with and without the hole (ΔSCF). The hole is spherical and has no spin, and the rest of the core is frozen. The runs have no spin. The electron leaves the molecule. With a hole the bands' fillings are held, with few or no empty bands, so VASP's warnings of too few bands and of their order are expected. The energy is minimised until a step gains under 3 meV, or for at most 40 steps (twice, if those still gain over 30), in PBEsol from the ground state's orbitals, and then in each other functional from the last one's. That aims at the state which grows out of the ground state, though where the hole pulls an empty level down, electrons can drift into it. Charges are Bader's, from critic2, and count the hole's own. They're only a rough guide to a shift, since a hole makes its atom's basin swell, and the border between two atoms of one element moves easily.", "scale": "The calculation gives only differences, so each functional is made to match one measured line of each element, which no shift depends on: Al 2p3/2 at 72.7 eV from the Fermi level in aluminium (as given by Preobrajenski et al., 2021), with HSE06 made to match r²SCAN on AlCl3 gas instead; C 1s at 290.84 eV in CH4 gas (as given by Wang and Chong, 2025); N 1s at 405.52 eV in NH3 gas (as given by Jana and Herbert, 2023). ", "known_errors": "Our lab check was on free molecules. r²SCAN missed 90 measured shifts between two gases or two atoms of one by 0.14 eV on average, or 7% of their mean size (HSE06 by 0.16 eV, RPBE by 0.21 eV and PBEsol by 0.17 eV), and by 0.8 at most, and had the right sign in 86 of the 86 of 0.2 eV or more. That met our own marks. It didn't cover all of this molecule's elements. The scale of Al is set in a metallic crystal, and carries over to other materials less well. On such scales r²SCAN's binding energies of gases were off from measurements by -0.1 to +0.1 eV for Sn, -1.2 to -0.3 eV for Ti, -1.1 to -0.3 eV for Cr, +0.3 to +0.4 eV for Fe and +0.2 to +0.9 eV for Co (at most 0.3%), and no other element was tested. A distance between such a line and another element's has that error too, and shifts between like compounds should be surer. On the molecules by which we chose the PAW files, r²SCAN's shifts differed on average from those of all-electron PySCF, whose whole core relaxes, by 0.15 eV for Al (6%; 6 molecules; 0.09 eV in the final-state part alone), 0.05 eV for C (1%; 10 molecules; 0.03 eV in the final-state part alone) and 0.04 eV for N (1%; 8 molecules; 0.02 eV in the final-state part alone). A line also depends on its structure: bonds 0.02 Å shorter moved one molecule's Hf 4f by 0.22 eV.", "lines": [{"line": "Al 2p3/2", "atom": "Al1", "which_is": "Al bonded to 3 N", "atoms_like_it_with_itself": 1, "bond_lengths_ang": {"N": [1.78, 1.78, 1.78]}, "binding_energy_eV": {"r²SCAN": 78.67, "HSE06": 78.68, "RPBE": 78.6, "PBEsol": 78.56}, "shifts": [{"from": "free AlCl3's Al bonded to 3 Cl", "eV": {"r²SCAN": -3.96, "HSE06": -3.95, "RPBE": -3.79, "PBEsol": -3.85}, "initial-state_part_in_r²SCAN_eV": -3.68, "final-state_part_in_r²SCAN_eV": -0.28}], "in_r²SCAN": {"bader_charge_without_and_with_the_hole_e": [2.36, 2.58]}}, {"line": "C 1s", "atom": "C2", "which_is": "C bonded to 3 H and N", "atoms_like_it_with_itself": 6, "bond_lengths_ang": {"H": [1.09, 1.1, 1.1], "N": [1.45]}, "binding_energy_eV": {"r²SCAN": 291.05, "HSE06": 291.06, "RPBE": 290.97, "PBEsol": 291.03}, "shifts": [{"from": "free CH4's C bonded to 4 H", "eV": {"r²SCAN": 0.21, "HSE06": 0.22, "RPBE": 0.13, "PBEsol": 0.19}, "initial-state_part_in_r²SCAN_eV": 0.94, "final-state_part_in_r²SCAN_eV": -0.73}], "in_r²SCAN": {"bader_charge_without_and_with_the_hole_e": [0.37, -0.73]}}, {"line": "N 1s", "atom": "N3", "which_is": "N bonded to 2 C and Al", "atoms_like_it_with_itself": 3, "bond_lengths_ang": {"C": [1.45, 1.45], "Al": [1.78]}, "binding_energy_eV": {"r²SCAN": 403.43, "HSE06": 403.45, "RPBE": 403.37, "PBEsol": 403.59}, "shifts": [{"from": "free NH3's N bonded to 3 H", "eV": {"r²SCAN": -2.09, "HSE06": -2.07, "RPBE": -2.15, "PBEsol": -1.93}, "initial-state_part_in_r²SCAN_eV": -0.27, "final-state_part_in_r²SCAN_eV": -1.82}], "in_r²SCAN": {"bader_charge_without_and_with_the_hole_e": [-1.55, -1.31]}}], "agreement_of_the_functionals": {"shifts_whose_sign_they_agree_on": 3, "shifts_whose_sign_they_disagree_on": 0, "their_mean_span": "0.16 eV, or 8% of the shifts' mean size"}, "structure": {"about": "In Å. The atoms with lines are numbered.", "atoms": ["Al1 0.00 0.00 0.00", "C2 0.91 1.69 2.11", "N3 0.99 0.42 1.41", "C 2.00 -1.43 -1.44", "N 0.60 -1.18 -1.19", "C -0.25 -2.00 -2.01", "H 2.26 -1.24 -2.50", "H 2.63 -0.78 -0.83", "H 2.28 -2.47 -1.23", "H -1.30 -1.82 -1.79", "H -0.06 -3.07 -1.85", "H -0.10 -1.81 -3.08", "C 1.97 -0.46 2.01", "H 1.74 -0.66 3.07", "H 2.98 -0.03 1.98", "H 2.00 -1.42 1.49", "H 1.88 2.20 2.11", "H 0.19 2.35 1.63", "H 0.61 1.56 3.16", "C -2.42 1.25 0.85", "N -1.59 0.76 -0.23", "C -2.22 0.95 -1.52", "H -1.94 1.07 1.82", "H -3.40 0.75 0.87", "H -2.61 2.33 0.76", "H -1.57 0.60 -2.32", "H -2.43 2.02 -1.71", "H -3.18 0.42 -1.59"]}, "run_times": ["the ground state of a molecule in VASP, in PBEsol and then RPBE and then r²SCAN and then HSE06 (28 atoms): 304 s on 16 vCPUs (AMD EPYC).", "a core hole of a molecule in VASP, in PBEsol and then RPBE and then r²SCAN and then HSE06, 3 runs (28 atoms): 238 to 321 s each on 16 vCPUs (AMD EPYC)."]}